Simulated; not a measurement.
{"material": "CrPt₃ on 4H-SiC(0001)", "family": "contacts to silicon carbide", "design": {"semiconductor": "4H-SiC", "face": "(0001)", "contact": "CrPt3"}, "name": "CrPt₃ on 4H-SiC(0001)", "semiconductor": "4H-SiC", "semiconductor_face": "(0001)", "contact": "CrPt3", "contact_structure": "relaxed from COD 1524103", "contact_space_group": "Pm-3m", "spin": "collinear, started from parallel moments", "terminating_element": null, "segregated_element": null, "method": "Periodic cells of alternating semiconductor and contact, each with two interfaces and its own orientation of the contact, which takes the strain. The learned potential PET-MAD chose each cell's endings and arrangement. Our DFT code then relaxed all but the semiconductor's middle in r²SCAN (PAW, 480 eV). A barrier joins r²SCAN's Fermi level to the bulk's HSE06 band edges through the electrostatic potential in that middle, with spin–orbit coupling in the valence edge. It is the named face's, and the interface energy is the mean of that face's and the opposite one's. The interface energy is against the bulk semiconductor and the strained contact, whose strain energy is r²SCAN's, at the chemical potentials given, which are in the middle of any range that is left free, and against the pure element for any added atoms. What any stress in that crystal adds to their difference is taken out. The comparison with measurements doesn't test that strain energy. The interface energy with no reservoir has each cell at the potentials that favour it least, of those that the two crystals allow. A relaxation has settled once its forces are under 0.12 eV/Å and the next step promises under 0.03 eV, or once they are under 0.35 eV/Å and two steps have gained under 0.03 eV.", "check_against_measurements": {"summary": "This method failed its comparison with measurements on such contacts. Against 8 published barriers of cleanly laid or reacted contacts on bare 6H-SiC, it was 0.39 eV off (root mean square), and 0.18 eV too high on average. Seven more, on oxygen-covered 3C-SiC, were 0.71 eV too low. Over all 15, the difference between two contacts was 0.51 eV off, which is worse than the 0.41 eV of predicting none, and had the right sign in only 12 of 23 pairs that differ by 0.2 eV or more. Most compounds, and interface energies, are unchecked. The calculated gaps are 0.11 to 0.14 eV under the measured ones in Hara's thesis (Kyoto University). So these values are this method's, and aren't known to be a real contact's.", "properties": {}}, "notes": ["on this polar face the barrier is rough, as the potential's slope in the semiconductor's middle is followed in a straight line to the face", "every interface is clean and at 0 K; the search lets the outer 3 to 4 Å of each crystal mix, which for a reactive metal can take up most or all of the contact, as that may be only 11 Å thick", "the search is short and can miss the lowest arrangement, and the barriers have no image lowering or band bending", "the k-mesh is shifted to leave out the zone's centre, so states at a band's very edge aren't sampled; a negative barrier means that the Fermi level lies in the band, and its size is rough", "VASP supplied the band edges' small steps from the k-mesh to the true extrema, and the spin–orbit shift", "the search could add or remove outer atoms, so the element that meets the contact needn't be the one that usually ends this face"], "caution": "Some of these results are doubtful; see the notes after them.", "electron_barrier_eV": 2.02, "hole_barrier_eV": 1.12, "hse06_band_gap_eV": 3.14, "interface_energy_J_per_m2": -0.18, "interface_energy_with_no_reservoir_J_per_m2": 0.81, "values_are": "means over the cells", "cells_without_a_result": 0, "barrier_standard_error_eV": 0.27, "barrier_standard_error_is": "from the 0.27 eV by which such a contact's cells usually scatter", "chemical_potentials_against_the_elements_eV": {"Si": -0.36, "C": -0.36, "Cr": -0.8, "Pt": -0.27}, "cells": [{"contact_face": "(111)", "contact_strains_percent": [-3.3, -3.3], "area_angstrom2": 24.6, "formula": "C27Cr4Pt18Si31", "electron_barrier_eV": 2.02, "hole_barrier_eV": 1.12, "interface_energy_J_per_m2": -0.18, "rough_electron_barrier_at_the_opposite_face_eV": 1.18, "k_mesh": [6, 6, 1], "largest_force_eV_per_angstrom": 0.115, "relaxation_settled": true, "thickest_mixed_layer_angstrom": 0.5, "contact_atoms": 22, "contact_atoms_over_3.6_angstrom_from_the_semiconductors": 13, "structure_from_the_learned_potential": {"lattice_angstrom": [[0.0, 5.327, 0.0], [-4.614, -2.664, 0.0], [0.016, -1.765, 38.201]], "species": ["Cr", "Pt", "Pt", "Pt", "Pt", "Pt", "Pt", "Si", "Si", "Si", "C", "C", "C", "Si", "Si", "Si", "C", "C", "C", "Si", "Si", "Si", "C", "C", "C", "Si", "Si", "Si", "C", "C", "C", "Si", "Si", "Si", "C", "C", "C", "Si", "Si", "Si", "C", "C", "C", "Si", "Si", "Si", "C", "C", "C", "Si", "Si", "Si", "C", "C", "C", "Si", "Si", "Si", "C", "C", "C", "Si", "Si", "Si", "Pt", "Pt", "Pt", "Si", "Pt", "Pt", "Pt", "Cr", "Pt", "Pt", "Pt", "Cr", "Pt", "Pt", "Pt", "Cr"], "cartesian_positions_angstrom": [[-1.547, -0.894, -16.079], [-3.746, 0.373, -16.114], [-3.967, -2.285, -16.11], [-1.544, 1.9, -16.112], [-1.207, 0.672, -13.728], [-3.063, -1.383, -13.727], [-0.354, 3.364, -13.725], [-3.077, 0.354, -12.247], [-4.309, 2.481, -12.247], [-1.85, 2.484, -12.245], [-3.075, 0.013, -10.392], [-4.603, 2.651, -10.392], [-1.554, 2.655, -10.391], [-4.615, -0.89, -9.79], [-1.539, 4.437, -9.784], [-3.077, 1.773, -9.712], [-4.614, -0.89, -7.896], [-1.539, 4.437, -7.892], [-3.076, 1.773, -7.85], [-3.076, 3.554, -7.239], [-4.619, 0.883, -7.239], [-1.533, 0.884, -7.239], [-1.535, 0.887, -5.351], [-3.076, -1.773, -5.351], [-4.618, 0.885, -5.351], [-4.614, -0.889, -4.719], [-1.538, 4.44, -4.72], [-3.077, 1.775, -4.724], [-4.614, -0.888, -2.836], [-1.538, 4.44, -2.836], [-3.076, 1.776, -2.836], [-3.076, 0.0, -2.205], [0.0, 0.0, -2.205], [-1.538, 2.664, -2.205], [-3.076, 0.0, -0.312], [0.0, 0.0, -0.312], [-1.538, 2.664, -0.312], [-4.614, -0.888, 0.312], [-1.538, 4.44, 0.312], [-3.076, 1.776, 0.312], [-4.614, -0.888, 2.199], [-1.538, 4.44, 2.199], [-3.076, 1.776, 2.199], [-1.538, 0.888, 2.83], [-3.076, -1.776, 2.83], [-4.614, 0.888, 2.83], [-1.54, 0.891, 4.724], [-3.074, -1.774, 4.724], [-4.613, 0.888, 4.724], [-4.613, -0.892, 5.351], [-1.534, 4.444, 5.351], [-3.08, 1.78, 5.353], [-1.53, 4.447, 7.238], [-4.614, -0.894, 7.238], [-3.084, 1.782, 7.238], [-1.538, 2.666, 7.854], [-3.076, 0.002, 7.858], [-4.613, 2.666, 7.908], [-1.537, 2.667, 9.722], [-3.075, 0.003, 9.732], [-4.616, 2.667, 9.852], [-3.032, 1.762, 10.417], [-0.005, 1.826, 10.418], [-1.575, 4.414, 10.42], [-2.639, 1.524, 12.74], [-4.602, -0.378, 12.739], [-1.977, 4.201, 12.744], [-4.609, 2.668, 13.235], [-3.777, -1.338, 15.257], [-1.547, 0.066, 15.262], [-3.876, 1.293, 15.262], [-1.529, 2.67, 15.157], [-0.769, 4.005, 17.526], [-0.755, 1.345, 17.527], [-3.065, 2.664, 17.529], [-3.069, 0.006, 17.552], [-2.315, 1.35, 19.793], [-2.281, 4.013, 19.791], [-4.604, -0.01, 19.793], [-4.607, 2.67, 19.908]]}, "structure_relaxed_in_r2scan": {"lattice_angstrom": [[0.0, 5.327, 0.0], [-4.614, -2.664, 0.0], [0.036, -1.767, 38.41]], "species": ["Cr", "Pt", "Pt", "Pt", "Pt", "Pt", "Pt", "Si", "Si", "Si", "C", "C", "C", "Si", "Si", "Si", "C", "C", "C", "Si", "Si", "Si", "C", "C", "C", "Si", "Si", "Si", "C", "C", "C", "Si", "Si", "Si", "C", "C", "C", "Si", "Si", "Si", "C", "C", "C", "Si", "Si", "Si", "C", "C", "C", "Si", "Si", "Si", "C", "C", "C", "Si", "Si", "Si", "C", "C", "C", "Si", "Si", "Si", "Pt", "Pt", "Pt", "Si", "Pt", "Pt", "Pt", "Cr", "Pt", "Pt", "Pt", "Cr", "Pt", "Pt", "Pt", "Cr"], "cartesian_positions_angstrom": [[-1.57, -0.885, -16.15], [-3.824, 0.422, -16.141], [-3.924, -2.253, -16.12], [-1.577, 1.839, -16.121], [-1.188, 0.687, -13.723], [-3.079, -1.373, -13.72], [-0.35, 3.352, -13.72], [-3.063, 0.368, -12.244], [-4.301, 2.467, -12.241], [-1.865, 2.491, -12.242], [-3.074, 0.018, -10.388], [-4.599, 2.655, -10.387], [-1.554, 2.658, -10.386], [-4.614, -0.886, -9.792], [-1.538, 4.442, -9.788], [-3.076, 1.777, -9.708], [-4.612, -0.888, -7.893], [-1.54, 4.442, -7.892], [-3.078, 1.774, -7.845], [-3.075, 3.557, -7.241], [-4.623, 0.884, -7.241], [-1.532, 0.887, -7.241], [-1.536, 0.886, -5.35], [-3.075, -1.77, -5.35], [-4.614, 0.885, -5.35], [-4.614, -0.889, -4.72], [-1.535, 4.439, -4.72], [-3.075, 1.778, -4.724], [-4.614, -0.888, -2.836], [-1.538, 4.44, -2.836], [-3.076, 1.776, -2.836], [-3.076, 0.0, -2.205], [0.0, 0.0, -2.205], [-1.538, 2.664, -2.205], [-3.076, 0.0, -0.312], [0.0, 0.0, -0.312], [-1.538, 2.664, -0.312], [-4.614, -0.888, 0.312], [-1.538, 4.44, 0.312], [-3.076, 1.776, 0.312], [-4.614, -0.888, 2.199], [-1.538, 4.44, 2.199], [-3.076, 1.776, 2.199], [-1.538, 0.888, 2.83], [-3.076, -1.776, 2.83], [-4.614, 0.888, 2.83], [-1.538, 0.888, 4.722], [-3.075, -1.775, 4.721], [-4.613, 0.887, 4.722], [-4.613, -0.892, 5.351], [-1.534, 4.442, 5.352], [-3.079, 1.778, 5.351], [-1.527, 4.447, 7.237], [-4.616, -0.896, 7.236], [-3.084, 1.776, 7.237], [-1.54, 2.665, 7.854], [-3.076, -0.003, 7.859], [-4.611, 2.665, 7.912], [-1.539, 2.663, 9.722], [-3.075, 0.001, 9.737], [-4.615, 2.665, 9.858], [-3.035, 1.761, 10.422], [-0.007, 1.822, 10.422], [-1.573, 4.411, 10.421], [-2.631, 1.511, 12.731], [-4.602, -0.376, 12.735], [-1.981, 4.184, 12.731], [-4.611, 2.664, 13.277], [-3.811, -1.341, 15.282], [-1.554, 0.024, 15.275], [-3.868, 1.297, 15.271], [-1.54, 2.654, 15.272], [-0.764, 3.999, 17.622], [-0.766, 1.334, 17.621], [-3.074, 2.667, 17.618], [-3.069, 0.007, 17.63], [-2.317, 1.352, 19.941], [-2.287, 4.015, 19.94], [-4.608, -0.001, 19.938], [-4.611, 2.674, 19.993]]}}], "notes_on_the_results": {"notes": ["a negative interface energy may mean that the two crystals gain by reacting, or may come from where a free chemical potential was put in its range. The barrier is that of the arrangements found, and another search could give a different one", "the search could add or remove atoms at the chemical potentials given, as if from a reservoir, and the interface energy includes what that gained; had the two crystals been their only source, with pure elements left over, the same cells would give 0.81 J/m², or less if those elements reacted in turn", "the learned potential has no spin; in r²SCAN the moments were started parallel, and some may have turned over; no other start was tried, though another order may lie lower, and the real crystal may be antiferromagnetic or nonmagnetic"]}, "run_times": ["structure search with the learned potential PET-MAD, 3 runs (80 to 240 atoms): 458 to 1,327 s each on 16 vCPUs (AMD EPYC).", "r²SCAN relaxation in our DFT code (80 atoms): 625 s on 16 vCPUs (Intel Xeon).", "r²SCAN single point in our DFT code (80 atoms): 823 s on 16 vCPUs (Intel Xeon).", "r²SCAN relaxation of the bulk contact, strained and unstrained, in our DFT code (4 atoms): 182 s on 4 vCPUs (Intel Xeon)."]}